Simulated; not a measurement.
{"property": "the formation energy and dipole of a step, from a vicinal face", "crystal": "fcc Ni", "terrace": "(100)", "step": "the step along [011]", "vicinal_face": "(5 -1 1)", "PBEsol_sizes_ang": {"terraces' width": 6.12, "step's period": 2.45, "step's height": 1.73}, "series": ["The step along [011] on Ni(100), by the terraces' width", "The step along [011] between (100) terraces, on the (5 -1 1) faces of fcc crystals, by the crystal"], "method": "Plane-wave PAW DFT in VASP 6.6.1, in r²SCAN+rVV10, PBEsol, RPBE and LDA, with the dataset Ni (made for PBE), a cutoff of 400 eV and 0.3 eV of first-order Methfessel–Paxton smearing, from which the energies are extrapolated to none. In rVV10, b is 11.95. PBEsol relaxed the atoms, keeping their symmetry, until no force passed 0.009 eV/Å, with rough real-space projectors and 48 k-points in the whole zone. Each method's energy is a single point on that structure, stretched to the method's own bulk lattice, on 243 k-points in PBEsol and as dense a mesh in the others. Each slab's energy includes a small correction for the truncation of its Ewald sum. The runs began ferromagnetic, with collinear spins. There is no spin–orbit, zero-point or thermal term. No reconstruction was tried, though some real faces and edges have one.", "definitions": "A vicinal face is a regular staircase of terraces and steps, each one layer high. The step's energy is the face's energy less that of its terraces, for each period or length of step, so it includes the steps' interaction at this spacing. The terraces' part is read from a straight line through the energies of relaxed flat slabs of 5 to 15 layers, whose single points have 2048 k-points, at as many Ni atoms for the area projected on the terrace. That fit, and the mean that gives the terrace's work function, weight the thicker slabs more. The dipole is the fall in the work function from the flat terrace's, times the face's area for each period of step and the vacuum's permittivity, and is positive with its positive end outward. Each slab was cut from the bulk crystal with a centre of inversion, so that its two faces are alike, and no atom is held. Lengths are in Å, and atoms are listed from the outermost in. Neighbours are those within 2.94 Å as cut. An atom's move and the mean change in its distances to them are from the slab as cut. Its d centre is the mean energy of its filled d states, relative to the Fermi level. Its moment is that within its PAW sphere.", "known_errors": "This method missed our check against 13 measured step energies, some of which are free energies at high temperature. r²SCAN+rVV10's median error was 17% (PBEsol 11%, LDA 14%, RPBE 41%), within our mark of 20%, but only 61% of clearly different pairs came in the right order, where we asked for 80%. Its eight values on Cu, Ag, Pt and Pb were all within 20%, and two on TiN(100) within 31%. On Nb(110) it was five times the measured value, whose surface probably held oxygen. Its dipoles were 28% under the measured one on Cu(111), and 76% under on Pt(111). In PBEsol tests, steps' energies on Cu(111), Cu(100), Ru(0001), Mo(110) and Ir(111) stayed within ±1.5% in slabs 16 to 24 Å thick. Al's were up to 17% higher at 18 Å than at 24 Å with a denser k-mesh and wider smearing, and their dipoles were up to 3.5 times as large, or of the other sign. From 24 to 36 Å, four of Al's then stayed within ±3%, though their dipoles still moved by 10 to 28%. One on Ir(110) varied by ±9% from 18 to 30 Å, one on Pb(100) by ±10% from 18 to 24 Å, and one on Pb(111) by ±13% from 18 to 36 Å. On wide terraces of Cu and Ag, a k-mesh 1.7 times as dense each way moved them by 1 to 3%. Relaxing in each method moved those on Cu, Ru, Mo and TiN(100) by at most 0.5%. None of 13 steps found a lower structure when shaken in a cell twice as long.", "step_energy_meV_per_period": {"r²SCAN+rVV10": 181, "PBEsol": 210, "RPBE": 159, "LDA": 219}, "step_energy_meV_per_ang": {"r²SCAN+rVV10": 73.9, "PBEsol": 85.7, "RPBE": 63.2, "LDA": 90.4}, "agreement": "The methods agree on its sign, and their range is 31% of their mean.", "changes_in_PBEsol's_energy_per_period_in_numerical_checks": {"a slab about 13 Å thick in place of 18": "-1 meV (0%)", "a k-mesh about 1.25 times as coarse each way": "-2 meV (1%)", "the two flat slabs of the nearest thicknesses in place of the line through all": "+1 meV (0%)"}, "vicinal_face's_surface_energy_J_per_m2": {"r²SCAN+rVV10": 2.924, "PBEsol": 2.745, "RPBE": 2.041, "LDA": 2.979}, "vicinal_face's_work_function_eV": {"PBEsol": 4.88, "RPBE": 4.54, "LDA": 5.17}, "step_dipole_debye_per_period": {"PBEsol": 0.071, "RPBE": 0.072, "LDA": 0.067}, "left_out": "That work function and the dipole aren't given in r²SCAN+rVV10, where the runs met their tolerance on the energy before the densities had settled enough for those.", "change_in_PBEsol's_dipole_on_the_thinner_slab": "-0.002 debye (4%)", "in_PBEsol": {"missing_neighbours_per_period_beyond_the_terraces'": 1.0, "estimate_from_the_terrace's_energy_and_square_roots_of_neighbour_counts_meV_per_period": 258, "fall_in_the_step's_energy_by_relaxation_meV_per_period": 37, "slab": {"face": "(5 -1 1)", "atoms": {"Ni": 26}, "thickness_in_the_terrace's_layers": 10.4, "cell_ang": [[2.448, 0.0, 0.0], [1.224, 6.36, 0.0], [0.0, 0.0, 28.7]], "upper_face's_atoms_that_lack_neighbours": ["Ni at 2.45 3.99 22.57; 7 neighbours; moved by +0.00 -0.01 -0.11; bonds -1.9%; d centre -1.68 eV; 0.74 μB", "Ni at 2.45 1.66 21.97; 8 neighbours; moved by +0.00 +0.02 -0.04; bonds -1.2%; d centre -1.73 eV; 0.74 μB", "Ni at 1.22 5.68 21.41; 10 neighbours; moved by +0.00 +0.02 +0.07; bonds -0.2%; d centre -1.90 eV; 0.67 μB"]}}, "terrace's_surface_energy_J_per_m2": {"r²SCAN+rVV10": 2.846, "PBEsol": 2.628, "RPBE": 1.96, "LDA": 2.857}, "terrace's_work_function_eV": {"r²SCAN+rVV10": 5.08, "PBEsol": 5.05, "RPBE": 4.71, "LDA": 5.33}, "bulk_lattices_ang": {"r²SCAN+rVV10": {"a": 3.47}, "PBEsol": {"a": 3.462}, "RPBE": {"a": 3.554}, "LDA": {"a": 3.426}}, "bulk_moments_muB": {"r²SCAN+rVV10": 0.73, "PBEsol": 0.63, "RPBE": 0.66, "LDA": 0.6}, "run_times": ["r²SCAN+rVV10 fit of a bulk lattice, in VASP (1 atoms): 470 s on 16 vCPUs (AMD EPYC).", "PBEsol fit of a bulk lattice, in VASP (1 atoms): 123 s on 16 vCPUs (AMD EPYC).", "RPBE fit of a bulk lattice, in VASP (1 atoms): 62 s on 16 vCPUs (Intel Xeon).", "LDA fit of a bulk lattice, in VASP (1 atoms): 122 s on 16 vCPUs (AMD EPYC).", "PBEsol relaxation of a slab, in VASP, 13 runs (5 to 26 atoms): 201 to 2,335 s each on 16 vCPUs (AMD EPYC, Intel Xeon).", "r²SCAN+rVV10 single point of a slab, in VASP, 13 runs (5 to 26 atoms): 749 to 16,497 s each on 16 vCPUs (AMD EPYC, Intel Xeon).", "PBEsol single point of a slab, in VASP, 18 runs (5 to 26 atoms): 208 to 4,193 s each on 16 vCPUs (AMD EPYC, Intel Xeon).", "RPBE single point of a slab, in VASP, 17 runs (5 to 26 atoms): 253 to 4,402 s each on 16 vCPUs (AMD EPYC, Intel Xeon).", "LDA single point of a slab, in VASP, 17 runs (5 to 26 atoms): 272 to 4,782 s each on 16 vCPUs (AMD EPYC, Intel Xeon)."]}